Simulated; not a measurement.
{"formula": "Na7Co2O6", "space_group": "C2/c", "property": "the gap and the moments in HISS, a hybrid with two range separations", "method": {"name": "a middle-range hybrid, starting from the crystal as relaxed in r²SCAN", "program": "dft", "run_in": "HISS", "in_general": "HISS has exact exchange only at middle range (Lucero et al., 2012). Spin–orbit coupling and zero-point motion are left out. Allowing for those, in our tests it usually beat HSE06 in main-group semiconductors above 1.5 eV (tetrahedral ones mostly within 0.3), copper and silver halides, and wide-gap ionic crystals, though there it stays too narrow. Narrower gaps were too wide, and transition-metal oxides' by up to 3 eV. The DFT code gives the levels and the moments, and our own scripts find the band edges among them.", "caveats": ["The ground state's runs didn't search the filling of the open d or f shell, so a state of lower energy, perhaps with a gap, may have been missed.", "The authors of HISS fitted its three parameters partly to the band gaps of a small set of solids, and this crystal may have been among them."]}, "notes": ["The DFT code calculated the crystal as relaxed in r²SCAN, with no atom moved and in its magnetic order, in HISS, which has exact exchange only at middle range, on PBE: at most 36%, where two electrons are 0.8 Å apart, and none where they meet or are far apart."], "structure": {"cell": {"a": 14.561, "b": 5.709, "c": 10.491, "beta": 105.27}, "sites": [["Na", "4e", 0, 0.0727, 0.25], ["Na", "8f", 0.0598, 0.362, 0.6508], ["Na", "8f", 0.1678, 0.4071, 0.4053], ["Na", "8f", 0.2251, 0.0343, 0.8069], ["Co", "8f", 0.1249, 0.1143, 0.0388], ["O", "8f", 0.0955, 0.2301, 0.8749], ["O", "8f", 0.1209, 0.2712, 0.1883], ["O", "8f", 0.1751, 0.1739, 0.5838]], "relaxed_in": "r²SCAN", "starting_structure": "a measured one from the Crystallography Open Database"}, "values": {"band_gap_by_HISS_in_eV": 1.89, "excess_of_the_least_direct_gap_over_the_band_gap_by_HISS_in_eV": 0.35}, "notes_on_the_results": {"notes": ["Band gap (HISS): 1.89 eV, indirect. The least direct gap is 2.24 eV, at Γ.", "Band gap (r²SCAN): none, or under 0.05 eV. Its Fermi level lies less than 0.1 eV above a gap of about 1.1 eV, with 2 electrons between them for every 30 atoms, and less than 0.1 eV below a gap of about 0.9 eV, with 2 holes between them for every 30 atoms. The density of states at the Fermi level, averaged over about 0.1 eV, is 0.64 per eV per atom.", "Moments in HISS: Co 2.40 to 2.83 (2.48 before), O1 0.14 to 0.29 (0.25 before), O2 0.11 to 0.28 (0.25 before), O3 0.11 to 0.30 (0.26 before) μB, with a net moment of 1.00 μB per formula unit."]}, "run_times": {"this_calculation": ["HISS single point with band energies, 2 runs (30 atoms, 36 k-points, spin-polarised): 74 min (bands at 5 k-points) and 82 min (bands at 7 k-points) on 32 vCPUs (Intel Xeon)."]}}